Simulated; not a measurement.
{"formula": "Li2VTeO6", "space_group": "Pnn2", "property": "relaxed structure and formation energy", "method": {"name": "r²SCAN", "program": "dft", "known_error": "On oxides and halides in our tests, it missed measured formation enthalpies by 0.07 eV per atom and volumes by 1% on average. Its competing phases and elements may have used any of our builds. Put on one zero, their energies agreed within 0.13 meV per atom in nine of ten, but about one magnetic run in fifty ended in another state."}, "notes": ["A learned potential took the relaxation's first steps, and DFT finished it. No distortion of lower symmetry was looked for, except any that an order of spins or orbitals brings, so the crystal may be unstable against one.", "The values with spin–orbit coupling rest on a further run, with no atom moved and the spins started along c. All the others leave it out.", "The hull is built from a list of measured and predicted phases of these elements, in the same method. Most of those were relaxed by a learned potential and then loosely by DFT, which in a few left the potential's cell as it was.", "In our tests the cohesive energies of 22 transition metals missed by 0.4 eV per atom on average, and a compound carries its elements' errors in proportion.", "A label such as Li1 counts that element's sites, in the structure's order.", "The formation energy is relative to bcc Li, bcc V, trigonal Te and O₂ molecules.", "Its gap is called direct or indirect in the zone of the magnetic cell, which is twice as large as the crystal's primitive cell and folds its bands.", "r²SCAN can choose the wrong magnetic order, or give one to a crystal that really has none."], "caution": "Some of these results are doubtful; see the notes after them.", "values": {"formation_energy_eV_per_atom": -1.964, "energy_above_hull_meV_per_atom": 51, "cohesive_energy_eV_per_atom": 4.68, "band_gap_eV": 0.47, "gap_is_direct": false, "least_direct_gap_eV": 0.48, "density_g_per_cm3": 4.71, "volume_Å3_per_atom": 10.16, "magnetic_order": "antiferromagnetic", "kind_of_order_is_decided_in_this_method": true, "net_moment_μB_per_formula_unit": 0.0, "formation_energy_with_spin_orbit_eV_per_atom": -1.957, "band_gap_with_spin_orbit_eV": 0.46, "dimensions_of_bonding": 3, "is_polar": true, "nearest_neighbours_Å": {"V–O": 1.91, "Te–O": 1.92, "Li–O": 1.93}, "neighbours": {"Li1 and Li2": "6 O (2 at 1.93 to 1.95 and 4 at 2.19 to 2.29 Å, the nearest two 122 to 123° apart) [LiO₆ octahedron, uneven bonds, angles 71 to 123°]", "V": "6 O (2 at 1.91, 2 at 1.94 and 2 at 1.97 Å) [VO₆ octahedron, angles 79 to 99°]", "Te": "6 O (2 at 1.92, 2 at 1.93 and 2 at 1.95 Å) [TeO₆ octahedron, angles 80 to 95°]", "O1 and O2": "2 Li (1 at 1.93 to 1.95 and 1 at 2.25 to 2.29 Å), 1 V at 1.94 to 1.97 Å and 1 Te at 1.92 to 1.95 Å", "O3": "1 V at 1.91 Å, 1 Te at 1.93 Å (V–O–Te 134°) and 2 Li at 2.19 and 2.22 Å"}, "shortest_distances_of_other_pairs_Å": {"Li–Li": 2.6, "Li–V": 3.06}, "lowest_mixture_of_other_formulas": [{"formula": "LiVO2(TeO3)", "space_group": "P2_12_12_1", "share_of_atoms": 0.4, "formation_energy_eV_per_atom": -1.987, "structure_is_from": "the Materials Project"}, {"formula": "Li2TeO4", "space_group": "P4_122", "share_of_atoms": 0.35, "formation_energy_eV_per_atom": -1.68, "structure_is_from": "the Materials Project"}, {"formula": "LiVO3", "space_group": "C2/c", "share_of_atoms": 0.25, "formation_energy_eV_per_atom": -2.531, "structure_is_from": "the Materials Project"}], "energy_above_that_mixture_meV_per_atom": 51}, "structure": {"cell": {"a": 4.862, "b": 5.075, "c": 8.238}, "sites": [["Li", "2a", 0, 0, 0], ["Li", "2b", 0, 0.5, 0.3892], ["V", "2a", 0, 0, 0.5968], ["Te", "2b", 0, 0.5, 0.7866], ["O", "4c", 0.2016, 0.3286, 0.6119], ["O", "4c", 0.201, 0.8244, 0.7734], ["O", "4c", 0.2462, 0.3513, 0.946]], "relaxed_in": "r²SCAN", "before_relaxation": {"source": "a calculated one from the Open Quantum Materials Database", "space_group": "Pnn2", "cell": {"a": 4.825, "b": 5.095, "c": 8.283}, "sites": [["Li", "2a", 0, 0, 0], ["Li", "2b", 0, 0.5, 0.399], ["V", "2a", 0, 0, 0.6033], ["Te", "2b", 0, 0.5, 0.7913], ["O", "4c", 0.2052, 0.3292, 0.6161], ["O", "4c", 0.2071, 0.8245, 0.7784], ["O", "4c", 0.2461, 0.3446, 0.95]]}}, "notes_on_the_results": {"notes": ["Through its 6 O, Li1 shares faces with 2 Li, edges with 1 V and 2 Te, and corners with 4 V and 2 Te. Through its 6 O, Li2 shares faces with 2 Li, edges with 2 V and 1 Te, and corners with 2 V and 4 Te. Through its 6 O, V shares edges with 3 Li and 2 Te, and corners with 6 Li and 2 Te. Through its 6 O, Te shares edges with 3 Li and 2 V, and corners with 6 Li and 2 V.", "Another structure of this formula, one built by analogy with a form of Li₂TiTeO₆, in space group Pc, lies 12 meV per atom below the crystal. That structure has a formation energy of −1.976 eV per atom and 10.3 Å³ per atom, and is listed with 20 atoms in its primitive cell. On its own mesh of k-points, that structure's gap is 1.0 eV in r²SCAN (a full calculation may find another magnetic order, and a gap that differs by about 1 eV).", "Without a U, the gap in r²SCAN of a compound with moments on an open d shell can be several times too narrow."]}, "run_times": {"relaxation_and_ground_state": ["The learned potential PET-OMat, first guess at the structure, which DFT may not use (20 atoms): 10 s on 4 vCPUs (AMD EPYC).", "r²SCAN single point, 6 runs (20 atoms): from 22 s (90 k-points, light settings) to 48 s (100 k-points, spin-polarised, light settings) on 4 vCPUs (Intel Xeon), summing to 3.4 min.", "r²SCAN single point, 10 runs (spin-polarised): from 7 s (40 atoms, 45 k-points, light settings) to 58 s (40 atoms, 200 k-points) on 16 vCPUs, summing to 3.5 min.", "r²SCAN relaxation (20 atoms, 192 k-points, spin-polarised, 7 steps): 20 s on 16 vCPUs (AMD EPYC).", "r²SCAN single point with band energies, 3 runs (40 atoms, spin-polarised): from 23 s (32 k-points, bands at 12 k-points) to 90 s (200 k-points, bands at 63 k-points) on 16 vCPUs (Intel Xeon), summing to 3.3 min.", "r²SCAN+SOC single point with band energies (40 atoms, 32 k-points, bands at 12 k-points): 60 s on 16 vCPUs (Intel Xeon).", "Together these used 2.4 vCPU-hours."]}}